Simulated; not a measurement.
{"formula": "Bi6CoO8(SO4)2", "space_group": "C2", "property": "band gap and magnetic moments under pressure", "method": {"name": "r²SCAN+U (U = 2.3 eV on Co), from cells of slightly less and more volume with the shape and atoms relaxed, at 0 K", "program": "dft", "known_error": "In our tests of r²SCAN on nine mostly stiff crystals without moments, the gap's dE/d ln V was on average 1.0 eV from the measured one and its dE/dP 7 meV per GPa, though a soft crystal's error per GPa can be many times that, and those tests say nothing of a magnet's slopes."}, "notes": ["The slopes leave out spin–orbit coupling, which can change them.", "The remaining notes are on the crystal's structure and ground state.", "In our tests on oxides, the gap in r²SCAN with a U missed measured ones by 0.5 eV on average, and was about as often too wide as too narrow.", "With spin–orbit coupling a gap in r²SCAN+U is usually too narrow, so it needn't be nearer the real one than the gap without.", "r²SCAN+U can choose the wrong magnetic order, or give one to a crystal that really has none."], "caution": "The crystal's structure or ground state is in some doubt; see the notes after the results.", "values": {"gap_slope_with_pressure_meV_per_GPa": -33.5, "gap_slope_with_log_volume_eV": 1.69, "least_direct_gap_slope_with_log_volume_eV": 2.11, "log_moment_slope_with_log_volume": -0.01, "hydrostatic_bulk_modulus_GPa": 50.3}, "structure": {"cell": {"a": 15.321, "b": 5.597, "c": 11.209, "beta": 131.02}, "sites": [["Bi", "4c", 0.0212, -0.005, 0.6934], ["Bi", "4c", 0.1541, 0.5, 0.6459], ["Bi", "4c", 0.1601, 0.5781, 0.994], ["Co", "2a", 0, 0.0243, 0], ["S", "4c", 0.1496, 0.4605, 0.2886], ["O", "2b", 0, 0.2697, 0.5], ["O", "2b", 0, 0.7502, 0.5], ["O", "4c", 0.0695, 0.4873, 0.3197], ["O", "4c", 0.0911, 0.9277, 0.9465], ["O", "4c", 0.1187, 0.237, 0.1945], ["O", "4c", 0.1325, 0.6675, 0.1912], ["O", "4c", 0.163, 0.7271, 0.813], ["O", "4c", 0.1727, 0.2308, 0.8156], ["O", "4c", 0.2294, 0.9442, 0.5659]], "relaxed_in": "r²SCAN+U (U = 2.3 eV on Co)", "starting_structure": "a calculated one from the Materials Project"}, "ground_state": {"method": "r²SCAN+U", "program": "dft", "energy_above_hull_meV_per_atom": 0, "band_gap_eV": 2.8, "band_gap_with_spin_orbit_eV": 2.49, "magnetic_order": "ferromagnetic", "kind_of_order_is_decided_in_this_method": false}, "notes_on_the_results": {"notes": ["With 2% less and more volume (steps of 0.02 in ln V), and the shape and atoms relaxed, in the same magnetic order, the pressure changes by +1.09 and −0.93 GPa, which is a bulk modulus of 50.3 GPa. Each 1% of volume changes a by 0.46%, b by 0.37% and c by 0.30%, and the angles too.", "The r²SCAN+U gap changes by −38 meV when squeezed and by +30 meV when stretched, so dE/d ln V is 1.69 eV and dE/dP is −33.5 meV per GPa.", "The least direct gap changes by −45 meV when squeezed and by +40 meV when stretched, so its dE/d ln V is 2.11 eV and its dE/dP is −42.0 meV per GPa.", "The integral of the spin density's size, which is 0.12 μB per atom, changes by +0.03% when squeezed and by −0.02% when stretched, so d ln m/d ln V is −0.01. The net moment doesn't change.", "The remaining notes are on the crystal's structure and ground state.", "The magnetic order is undecided, since the lowest states are too close to rank with confidence."]}, "run_times": {"this_property": ["r²SCAN+U relaxation in a fixed cell, 7 runs (25 atoms, 120 k-points, spin-polarised): from 84 s (4 steps) to 4.0 min (8 steps) on 16 vCPUs (AMD EPYC), summing to 20 min.", "r²SCAN+U single point with band energies, 3 runs (25 atoms, 120 k-points, spin-polarised): from 46 s (bands at 29 k-points) to 85 s (bands at 53 k-points) on 16 vCPUs (AMD EPYC), summing to 3.1 min.", "Together these used 6.2 vCPU-hours."]}}